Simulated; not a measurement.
{"formula": "PdGe0.75Si0.25", "space_group": "Pnma", "property": "random alloy", "of": {"alloy": "PdGe1-xSix", "x": 0.25}, "method": {"name": "r²SCAN on a special quasirandom cell of 64 atoms, at 0 K and without the entropy of mixing", "program": "The DFT code, and icet 4.0 for the arrangement", "known_error": "We have no test on such alloys, and in our tests on eight alloys of two metals, the mixing energy missed the measured or fitted one by 17 meV per atom on average, and by 48 in Cu–Au."}, "notes": ["Neither end member was found to have moments, and the cell was calculated without spin.", "The distances are means over each shared site's 8 nearest atoms.", "The formation energy is relative to fcc Pd (ferromagnetic in r²SCAN, unlike the real metal; the moments lower that metal by about 10 meV per Pd atom), diamond Ge and diamond Si."], "structure": {"cell": {"a": 5.738, "b": 3.524, "c": 6.252}, "sites": [["Pd", "4c", 0.003, 0.25, 0.1918], [{"Ge": 0.75, "Si": 0.25}, "4c", 0.1841, 0.25, 0.5761]], "relaxed_in": "r²SCAN", "starting_structure": "one between the relaxed PdGe and PdSi, both begun in the structure of PdGe, which is a measured one from the Crystallography Open Database"}, "values": {"mixing_energy_meV_per_atom": 3.0, "interaction_parameter_eV_per_shared_site": 0.032, "formation_energy_eV_per_atom": -0.438, "density_g_per_cm3": 8.82, "volume_Å3_per_atom": 15.8, "volume_above_vegards_law_percent": 0.1, "mean_nearest_neighbour_distances_Å": {"Pd–Ge": 2.58, "Pd–Si": 2.52, "Ge–Ge": 2.92, "Ge–Si": 2.9, "Si–Si": 2.89}}, "ground_state": {"method": "r²SCAN", "program": "dft", "energy_above_hull_meV_per_atom": 29}, "notes_on_the_results": {"notes": ["Among measured and predicted phases the hull is of Pd6GeSi2 (P-6), PdGe (Pnma) and Ge, and lies 26 meV per atom below the end members in this structure, from which the mixing energy is taken.", "The mixing energy takes the end members on the cell's own k-points, and would be 4.0 meV per atom with them on their usual meshes. In our tests on small cells of metals, the k-points left errors of up to 4 meV per atom in the mixing energy.", "The structure is the supercell's average, in PdGe's symmetry, and the atoms lie up to 0.15 Å from its sites. A learned potential took the relaxation's first steps, and DFT finished it.", "Another structure of this formula, one from OQMD in space group Pm, lies 2 meV per atom above the crystal, which counts as a tie, and has nearly the same volume."]}, "run_times": {"this_property": ["r²SCAN single point, 5 runs (8 atoms): from 9 s (72 k-points, spin-polarised) to 37 s (672 k-points) on 4 vCPUs, summing to 1.9 min.", "r²SCAN relaxation, 2 runs (8 atoms, 5 steps): 9 s (320 k-points) and 11 s (672 k-points) on 16 vCPUs (AMD EPYC).", "r²SCAN single point with band energies (8 atoms, 320 k-points, bands at 292 k-points): 12 s on 16 vCPUs (Intel Xeon).", "The learned potential PET-MAD, first guess at the structure, which DFT may not use (8 atoms): 17 s on 4 vCPUs (AMD EPYC).", "r²SCAN single point, 7 runs (8 atoms): from 8 s (280 k-points, light settings) to 37 s (1,000 k-points) on 4 vCPUs (Intel Xeon), summing to 2.0 min.", "r²SCAN single point (64 atoms, 5×5×5 k-mesh): 4.5 min on 16 vCPUs (Intel Xeon).", "r²SCAN relaxation, 2 runs: 4 s (8 atoms, 320 k-points, 6 steps) and 1.8 min (64 atoms, 48 k-points, 4 steps) on 16 vCPUs (AMD EPYC).", "r²SCAN single point with band energies (8 atoms, 400 k-points, bands at 315 k-points): 4 s on 16 vCPUs (AMD EPYC).", "The learned potential PET-MAD, relaxations of the shaken end members, with the choice of their supercell (64 atoms): 35 s on 4 vCPUs (AMD EPYC).", "icet and the learned potential PET-MAD, search for a special quasirandom structure, and its relaxation to start DFT from (64 atoms): 42 s on 4 vCPUs (AMD EPYC).", "Together these used 2.2 vCPU-hours.", "Its runs, timed or not, include those on its pure end members."]}}